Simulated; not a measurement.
{"formula": "Cu2ScInO4", "space_group": "P-3m1", "property": "point defect", "of": {"defect": "Zr on Sc's site"}, "method": {"name": "r²SCAN supercell at one k-point, searched from several starting structures in PBEsol, relaxed in VASP, given its energies by single points in our DFT code, corrected for its size, and set against HSE06's band edges", "program": "VASP 6.6.1 for the supercells' structures, with our DFT code for their energies, our DFT code for the band edges and the permittivity, and pydefect 0.10.1 for the correction", "known_error": "Twenty donors' levels were 0.15 eV from measured ones on average, but the seven deeper than 0.1 eV were 0.4 off and the worst 1.4; formation energies were 0.5 eV off for Schottky and Frenkel pairs, nearly all in halides, and a like calculation of neutral oxygen vacancies was 0.8 eV off. All those tests but the oxygen vacancies' had VASP's energies for the supercells, and not our DFT code's. The cells weren't relaxed again in our DFT code, which would usually change the energies only slightly."}, "notes": ["Charges from +1 to −1 were calculated, in a supercell of 72 atoms whose images lie 9.8 Å apart. There, at one mean-value k-point, away from Γ, VASP relaxed nine defect structures with PBEsol, and then, with r²SCAN, the best at each charge that the defect held. A relaxation stops, often at its first step in the second functional, once it is predicted to gain under 4 meV more in the first or 8 meV in the second, and that gain is counted. One that runs out of steps may have up to 50 meV left. The size correction (after Kumagai and Oba) uses a static permittivity of 7.3 to 12.2 by axis.", "Only the nearest neighbours are listed, so longer bonds may be left out.", "The remaining notes are on the crystal's structure and ground state.", "r²SCAN binds monovalent Cu in oxides too weakly against divalent Cu and the metal, by about 0.1 eV for each Cu atom in our test against measurement. So it makes Cu₂O unstable against CuO and Cu, though the real one is stable.", "r²SCAN puts Cu's and Ag's filled d levels too high, so such a compound's gap is typically 0.8 to 1.5 eV too narrow, and can close."], "caution": "Some of these results are doubtful; see the notes after them.", "values": {"host_band_gap_eV": 2.11, "stable_charges": [1, 0], "further_charges_may_be_stable": true, "transition_levels": [{"charges": "+1/0", "above_valence_band_eV": 2.04, "below_conduction_band_eV": 0.07, "kind": "shallow donor"}], "formation_energy_with_fermi_level_at_valence_band_top_eV": {"+1": -0.26, "0": 1.79}, "formation_energy_with_fermi_level_in_mid_gap_eV": 0.8, "growth_for_these_energies": {"favours_the_defect": "most", "chemical_potentials_from_elements_at_0_K_eV": {"Zr": -8.14, "Sc": -7.33}, "in_equilibrium_with": ["the phases into which the crystal would decompose, in its place", "elemental Cu", "solid CuO from the Materials Project", "solid Sc₂O₃ from the Materials Project", "solid ZrO₂ from the Materials Project"]}}, "structure": {"cell": {"a": 3.26, "c": 11.46}, "sites": [["Cu", "2d", "1/3", "2/3", 0.2455], ["Sc", "1a", 0, 0, 0], ["In", "1b", 0, 0, 0.5], ["O", "2d", "1/3", "2/3", 0.0871], ["O", "2d", "1/3", "2/3", 0.4056]], "relaxed_in": "r²SCAN", "starting_structure": "a calculated one from the Open Quantum Materials Database"}, "ground_state": {"method": "r²SCAN", "program": "our DFT code", "energy_above_hull_meV_per_atom": 19, "magnetic_order": "none"}, "notes_on_the_results": {"notes": ["Aligned by the mean electrostatic potential, HSE06's valence-band top lies 0.74 eV below r²SCAN's, and its conduction-band bottom 0.28 eV above r²SCAN's, whose gap is 1.09 eV with the supercell's settings. Unless it is said below, a deep level stays put while those edges move, so its depth changes by that edge's shift.", "The formation energies and levels are from single points in our DFT code with r²SCAN, at the same k-point, on the structures that VASP relaxed: the perfect cell's and the defect's at a charge of +1. The elements' energies are our DFT code's too, as the chemical potentials are. The structures, the spins, the orbitals that decide which states count and the band masses are VASP's. So are r²SCAN's own gap and band edges above.", "The level (+1/0) is shallow: no deeper state of its electron was found by a search that began in PBEsol, and a hydrogen-like model with a calculated band mass of 0.52 free-electron masses binds it by roughly 0.067 eV.", "At a charge of +1, it has 6 O at 2.12 Å, where Sc had 6 O at 2.13 Å.", "These energies put the crystal 19 meV per atom above its competing phases of other formulas, which is within the functional's error, so it is taken as level with them, which narrows the chemical potentials' range or fixes them.", "Where Zr has a partly filled d or f shell, its levels are less sure, since r²SCAN misplaces such a shell. At a charge of −1 the extra electrons spread widely from each of the search's usual starting structures that settled in PBEsol, whose conduction band lies too low. So three distorted starting structures were relaxed again at a k-point where that band lies 0.82 eV higher. None gave a settled structure with those electrons localised in the gap. A DX centre isn't ruled out.", "O₂ is taken as no richer than at 1000 K and 1 bar, and all else is at 0 K. With the Fermi level less than 0.26 eV above the valence-band top its energy is below zero, so it would form until it had pushed the Fermi level back."]}, "run_times": {"this_property": ["Our DFT code, r²SCAN single point (8 atoms, 98 k-points): 5 s on 4 vCPUs (Intel Xeon).", "Our DFT code, HSE06 single point with band energies (8 atoms, 192 k-points, bands at 4 k-points): 53 s on 16 vCPUs (Intel Xeon).", "Our DFT code, r²SCAN single point with band energies (8 atoms, 225 k-points, bands at 4 k-points): 4 s on 4 vCPUs (Intel Xeon).", "Our DFT code, r²SCAN DFPT Γ-point phonons, permittivity and Born charges with their ground state (8 atoms, 192 k-points, further k-points of its own for the field's response): 23 s on 16 vCPUs (AMD EPYC).", "pydefect, finite-size charge corrections, 8 runs: 2 s each on 4 vCPUs (Intel Xeon), summing to 16 s.", "Our DFT code, r²SCAN single point, 2 runs (72 atoms, 1 k-point): 81 s and 1.7 min (charged cell) on 4 vCPUs (Intel Xeon).", "Its runs, timed or not, include those on the perfect crystal, and any on an element, but not those behind its hull of competing phases."]}}